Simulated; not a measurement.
{"formula": "Ca3AgO4", "space_group": "Cmmm", "property": "Bader charges", "method": {"name": "r²SCAN, with Bader's analysis of the density", "program": "our DFT code", "known_error": "In our tests on over 100 crystals, our DFT code's and VASP's mean charges of an element differed by 0.01 e in the median, and by about 0.3 e at most, in perchlorates, where our DFT code's match a calculation with all the electrons."}, "notes": ["A Bader charge is not an oxidation state: in a salt it's usually smaller, and in an alloy it also counts how the atoms share the space.", "Our own script averages the atoms' charges, and gives any maximum of the density on a bond between two like atoms of a non-metal or metalloid to those atoms.", "The remaining notes are on the crystal's structure and ground state.", "r²SCAN can choose the wrong magnetic order, or give one to a crystal that really has none."], "caution": "The crystal's structure or ground state is in some doubt; see the notes after the results.", "structure": {"cell": {"a": 6.83, "b": 9.195, "c": 3.449}, "sites": [["Ag", "2a", 0, 0, 0], ["Ca", "2b", 0.5, 0, 0], ["Ca", "4f", 0.25, 0.25, 0.5], ["O", "4h", 0.2713, 0, 0.5], ["O", "4i", 0, 0.2413, 0]], "relaxed_in": "r²SCAN", "starting_structure": "a calculated one from the Alexandria database"}, "values": {"mean_charges_e": {"Ag": 0.81, "Ca": 1.54, "O": -1.35}, "mean_basin_volumes_Å3": {"Ag": 16.4, "Ca": 11.4, "O": 14.4}}, "ground_state": {"method": "r²SCAN", "program": "our DFT code", "energy_above_hull_meV_per_atom": 68, "magnetic_order": "antiferromagnetic"}, "notes_on_the_results": {"notes": ["The remaining notes are on the crystal's structure and ground state.", "Another structure of this formula, one from OQMD in space group Pm-3m, lies 61 meV per atom below the crystal.", "Without a U, the gap in r²SCAN of a compound with moments on an open d shell can be several times too narrow."]}, "run_times": {"this_property": ["Our DFT code, r²SCAN single point with Bader charges (16 atoms, 432 k-points, spin-polarised): 44 s on 16 vCPUs (AMD EPYC)."]}}